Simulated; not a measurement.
{"material": "amorphous Ti₀.₆Al₀.₄O₁.₃₁N₀.₃₃ on monolayer MoS₂", "family": "amorphous insulators on monolayer channels", "design": {"channel": "MoS2", "host": "Ti", "guest": "Al", "share": 0.4, "nitrogen": 0.2}, "what": "one periodic stack of amorphous Ti₀.₆Al₀.₄O₁.₃₁N₀.₃₃ and monolayer MoS₂, with two interfaces", "formula": "Al19Mo12Ti29H8N17O65S24", "method": "A stack is periodic, with one perfect trigonal prismatic sheet of 12 formula units between the two faces of a film of the insulator. The film was melted and quenched alone by the learned potential PET-MAD, with every mass set to 25 u, and four hydrogens on each face, which extra anions balance (two H₂O in an oxide). Restraints kept it within 21 Å, the anions apart, and each hydrogen on an anion near its face. That potential, with D3's dispersion, laid the sheet on the film and set the stack's height. Then r²SCAN+rVV10 relaxed its atoms for up to about eight steps at Γ, and r²SCAN at one other k-point lined up the sheet and the film's middle by the potentials at their atoms. The insulator's edges are medians over 6 cells of the glass alone, which PET-MAD quenched and r²SCAN relaxed. They are from PBE0 with 1/ε∞ of exact exchange, in one snapshot of PET-MAD's zero-point and 300 K vibrations. The sheet is cut from the 2H crystal, as r²SCAN+rVV10 relaxes that. Its edges are the free sheet's in HSE06, each moved as spin–orbit coupling moves r²SCAN's. The code is our DFT code, but for the crystal, the spin–orbit shifts and the glass's ε∞, which are VASP's.", "check_against_measurements": {"summary": "This method failed its check, against 20 barriers for holes by photoemission on MoS₂ and WS₂ of one or more layers. A change of insulator was 1.31 eV off (root mean square), where 0.5 was allowed and predicting no change gives 1.28. The values were 1.0 eV off, and the worst, one each of TiO₂ and ZnO, 2.5 eV. Three changes of channel on silica were 0.95 eV off, against 0.57. Six conduction edges by internal photoemission were from 0.4 eV too low to 1.4 eV too high. These figures are from before hydrogen was tethered to the anions in the melt. The channel's gap, which the barrier for electrons subtracts, is unchecked, as are the density, the permittivity and the bonds.", "properties": {}}, "caveats": ["The barriers rest on the dipoles of the film's faces, which the potential and the assumed amount of hydrogen set, and the standard errors leave that out. The potential feels no long-range field, and nothing keeps a film unpolarised. So a stack's barriers are for the film's middle, between faces whose own can differ by 2 eV. An insulator that is grown on a sheet may meet it quite differently, and its screening of the sheet's gap isn't included.", "A stack has a gap if r²SCAN gives it over 0.3 eV at its one k-point. The others are averaged in, and the mean is unsound if they are the majority.", "By our own rule, a cell is partly crystallised if its cations' strongest Bragg peak is over half a perfect crystal's. Glassy ones have 0.15 to 0.4 of it, and some lie between.", "The hybrid's gaps of these glasses can miss those of real films by about 2 eV either way. Silica's is 9.9 eV against a measured 8.9 (Afanas'ev and Stesmans, 2000).", "The quick quench leaves defects in some films, such as molecules of water, or silicon with under four anions."], "against_photoemission": "This very pair wasn't compared. In the check's TiO₂ on monolayer MoS₂, the barrier for holes is within 0.1 eV of one group's measured value. In the check's TiO₂ on multilayer MoS₂, the barrier for holes is 2.49 eV above one group's measured value. Those two groups' measurements conflict by about 2.5 eV, once the calculated change with thickness is allowed for. Nitrogen moves the valence edge, and this design may miss by another amount.", "this_stack": {"electron_barrier_ev": 0.718, "hole_barrier_ev": 1.298, "r2scan_gap_at_one_k_point_ev": 1.997}, "mean_of_all_stacks": {"electron_barrier_ev": 0.739, "hole_barrier_ev": 1.278, "percent_with_a_gap": 100.0}, "partly_crystallised": false, "strongest_bragg_peak_of_the_cations": 0.2, "closest_pair_across_without_hydrogen": {"atoms": "S–O", "angstrom": 2.97}, "hydrogens_on_no_anion": 0, "oxygens_with_two_or_more_hydrogens": 0, "quench_ps": 14.1, "structure_from_learned_potential": {"lattice_angstrom": [[11.0, 0.0, 0.0], [-5.5, 9.526, 0.0], [0.0, 0.0, 24.613]], "sites_fractional": [["Mo", 0.1644, 0.6618, 0.0544], ["S", 0.831, 0.3274, 0.9919], ["S", 0.8316, 0.3278, 0.1183], ["Mo", 0.3318, 0.9943, 0.0548], ["S", 0.9977, 0.6609, 0.9911], ["S", 0.9985, 0.6633, 0.1176], ["Mo", 0.1641, 0.1596, 0.0555], ["S", 0.8309, 0.8272, 0.9918], ["S", 0.8321, 0.8277, 0.1178], ["Mo", 0.3321, 0.4934, 0.0554], ["S", 0.9982, 0.1603, 0.9919], ["S", 0.9971, 0.1604, 0.1182], ["Mo", 0.4977, 0.8273, 0.055], ["S", 0.1652, 0.4937, 0.9919], ["S", 0.1651, 0.4939, 0.1167], ["Mo", 0.4988, 0.3268, 0.0556], ["S", 0.1652, 0.9949, 0.9917], ["S", 0.1644, 0.9929, 0.1179], ["Mo", 0.6647, 0.6602, 0.0552], ["S", 0.3313, 0.3267, 0.9931], ["S", 0.3316, 0.3268, 0.1186], ["Mo", 0.8309, 0.994, 0.055], ["S", 0.4968, 0.659, 0.9926], ["S", 0.4982, 0.6611, 0.1183], ["Mo", 0.6648, 0.161, 0.0553], ["S", 0.3321, 0.828, 0.9914], ["S", 0.3308, 0.8275, 0.1179], ["Mo", 0.8324, 0.4949, 0.0552], ["S", 0.4992, 0.1614, 0.992], ["S", 0.4979, 0.16, 0.1184], ["Mo", 0.9983, 0.8276, 0.0543], ["S", 0.6655, 0.4936, 0.9924], ["S", 0.6656, 0.4948, 0.1186], ["Mo", 0.997, 0.3263, 0.0548], ["S", 0.6643, 0.995, 0.9921], ["S", 0.6644, 0.9941, 0.1183], ["N", 0.753, 0.0084, 0.4503], ["O", 0.2999, 0.0513, 0.6683], ["Ti", 0.1365, 0.0986, 0.6463], ["Al", 0.4167, 0.1351, 0.6135], ["Ti", 0.7201, 0.4166, 0.5485], ["Ti", 0.3406, 0.6493, 0.3756], ["Ti", 0.868, 0.5239, 0.6717], ["Ti", 0.7819, 0.2801, 0.3714], ["O", 0.9654, 0.7625, 0.5339], ["O", 0.0718, 0.1612, 0.4186], ["O", 0.0984, 0.0126, 0.5812], ["Ti", 0.5164, 0.8861, 0.6142], ["Al", 0.6861, 0.2108, 0.6609], ["N", 0.6003, 0.5462, 0.7903], ["Al", 0.6535, 0.6754, 0.3418], ["O", 0.3692, 0.4145, 0.2612], ["Al", 0.9993, 0.5074, 0.7829], ["O", 0.7824, 0.8478, 0.5384], ["Ti", 0.92, 0.0281, 0.7706], ["Ti", 0.0448, 0.5127, 0.458], ["O", 0.1631, 0.0087, 0.4608], ["N", 0.7521, 0.0597, 0.7934], ["O", 0.2753, 0.9444, 0.3709], ["O", 0.2781, 0.2741, 0.6416], ["N", 0.6623, 0.5531, 0.2915], ["Ti", 0.1763, 0.0642, 0.3841], ["N", 0.8942, 0.4825, 0.507], ["Ti", 0.6278, 0.961, 0.7333], ["O", 0.5387, 0.0753, 0.6262], ["Al", 0.7993, 0.2044, 0.5532], ["O", 0.2853, 0.574, 0.7272], ["Ti", 0.7091, 0.2378, 0.7765], ["O", 0.0507, 0.2365, 0.7404], ["N", 0.8418, 0.3911, 0.3103], ["O", 0.2644, 0.826, 0.7628], ["Ti", 0.7887, 0.5294, 0.3295], ["O", 0.9808, 0.2573, 0.5276], ["N", 0.8227, 0.555, 0.6001], ["Ti", 0.0182, 0.6338, 0.5602], ["N", 0.7078, 0.0164, 0.5666], ["O", 0.1973, 0.6516, 0.3348], ["O", 0.1581, 0.6125, 0.8195], ["Ti", 0.062, 0.2509, 0.3485], ["O", 0.6578, 0.2194, 0.5217], ["O", 0.2638, 0.6368, 0.4439], ["O", 0.9728, 0.1305, 0.6339], ["Ti", 0.4518, 0.4417, 0.6182], ["O", 0.4695, 0.793, 0.5476], ["N", 0.0477, 0.0639, 0.8209], ["Ti", 0.1894, 0.5898, 0.6674], ["O", 0.3306, 0.1902, 0.8772], ["O", 0.7887, 0.7107, 0.8529], ["O", 0.5066, 0.4636, 0.8871], ["O", 0.2784, 0.0729, 0.7812], ["Al", 0.1848, 0.1703, 0.7629], ["N", 0.6923, 0.5423, 0.5042], ["O", 0.0701, 0.5694, 0.221], ["O", 0.8255, 0.7927, 0.6295], ["O", 0.0666, 0.0329, 0.7148], ["O", 0.8182, 0.307, 0.6114], ["Al", 0.8016, 0.6664, 0.7827], ["Al", 0.1919, 0.0358, 0.8469], ["Ti", 0.1497, 0.9369, 0.5251], ["O", 0.4673, 0.8374, 0.3757], ["O", 0.532, 0.0658, 0.7321], ["O", 0.4597, 0.147, 0.4371], ["Ti", 0.4804, 0.349, 0.8269], ["Al", 0.6505, 0.8729, 0.5059], ["O", 0.7102, 0.851, 0.3361], ["O", 0.0474, 0.3462, 0.2806], ["O", 0.4993, 0.8155, 0.7643], ["O", 0.451, 0.4043, 0.4544], ["Al", 0.7838, 0.6939, 0.5633], ["Al", 0.3418, 0.999, 0.733], ["N", 0.0116, 0.6425, 0.4202], ["O", 0.3289, 0.44, 0.5524], ["O", 0.9792, 0.6632, 0.3061], ["O", 0.3494, 0.7668, 0.6459], ["O", 0.4082, 0.6073, 0.8206], ["O", 0.9567, 0.6476, 0.7918], ["O", 0.62, 0.8105, 0.8859], ["O", 0.1328, 0.4211, 0.6299], ["O", 0.7151, 0.3461, 0.7073], ["O", 0.3766, 0.2648, 0.3616], ["O", 0.0336, 0.8977, 0.3658], ["O", 0.8109, 0.6278, 0.709], ["Ti", 0.6938, 0.9763, 0.3754], ["Ti", 0.9831, 0.2856, 0.6844], ["Al", 0.4411, 0.9887, 0.3996], ["O", 0.7717, 0.6562, 0.3871], ["O", 0.0657, 0.6476, 0.6353], ["O", 0.5327, 0.3219, 0.6036], ["O", 0.7912, 0.1622, 0.7003], ["Al", 0.3617, 0.4037, 0.3312], ["Ti", 0.9323, 0.1703, 0.4538], ["O", 0.5522, 0.7039, 0.4703], ["Ti", 0.038, 0.5237, 0.2906], ["Al", 0.4857, 0.0936, 0.5001], ["N", 0.6555, 0.8781, 0.6617], ["N", 0.5206, 0.5567, 0.6805], ["Ti", 0.7011, 0.7265, 0.6851], ["Al", 0.5043, 0.3117, 0.4121], ["O", 0.8659, 0.354, 0.8094], ["Ti", 0.5708, 0.6351, 0.8558], ["N", 0.7023, 0.3959, 0.3993], ["Ti", 0.4301, 0.517, 0.7524], ["O", 0.8554, 0.1396, 0.3512], ["O", 0.1311, 0.1499, 0.3225], ["Al", 0.1307, 0.7612, 0.8153], ["Ti", 0.0982, 0.7716, 0.3635], ["Al", 0.3251, 0.7543, 0.5029], ["O", 0.1492, 0.5522, 0.5324], ["O", 0.4364, 0.9267, 0.4704], ["O", 0.144, 0.8698, 0.8666], ["Ti", 0.816, 0.9618, 0.6051], ["O", 0.1996, 0.7939, 0.532], ["O", 0.4708, 0.5863, 0.3544], ["O", 0.5837, 0.5937, 0.5781], ["O", 0.7935, 0.8263, 0.7524], ["O", 0.6108, 0.0995, 0.3676], ["N", 0.3441, 0.3367, 0.7743], ["N", 0.0071, 0.4719, 0.7097], ["O", 0.3559, 0.069, 0.548], ["O", 0.2208, 0.4222, 0.3611], ["N", 0.9505, 0.3377, 0.4202], ["Al", 0.152, 0.4025, 0.5584], ["Ti", 0.8094, 0.5642, 0.4437], ["Al", 0.3242, 0.6921, 0.7835], ["Ti", 0.504, 0.5404, 0.5026], ["O", 0.5884, 0.2651, 0.8157], ["H", 0.3097, 0.3315, 0.2407], ["H", 0.1141, 0.5348, 0.196], ["H", 0.9649, 0.283, 0.26], ["H", 0.5938, 0.5133, 0.2599], ["H", 0.7106, 0.0057, 0.829], ["H", 0.7092, 0.864, 0.9038], ["H", 0.8663, 0.7741, 0.8754], ["H", 0.3231, 0.2299, 0.9112]]}, "structure_after_r2scan": {"lattice_angstrom": [[11.0, 0.0, 0.0], [-5.5, 9.526, 0.0], [0.0, 0.0, 24.613]], "sites_fractional": [["Mo", 0.1642, 0.6582, 0.0538], ["S", 0.8309, 0.3241, 0.991], ["S", 0.8316, 0.3247, 0.1182], ["Mo", 0.3313, 0.991, 0.0542], ["S", 0.9973, 0.6573, 0.9902], ["S", 0.998, 0.6594, 0.1171], ["Mo", 0.1637, 0.157, 0.0551], ["S", 0.8304, 0.824, 0.9908], ["S", 0.8313, 0.8239, 0.1176], ["Mo", 0.3316, 0.4907, 0.0549], ["S", 0.9977, 0.1571, 0.991], ["S", 0.9966, 0.157, 0.1182], ["Mo", 0.4974, 0.8238, 0.0543], ["S", 0.1646, 0.4904, 0.9909], ["S", 0.1647, 0.4906, 0.1166], ["Mo", 0.4984, 0.324, 0.0549], ["S", 0.1647, 0.9921, 0.991], ["S", 0.164, 0.9897, 0.1179], ["Mo", 0.664, 0.6569, 0.0544], ["S", 0.3307, 0.3236, 0.9923], ["S", 0.3312, 0.3237, 0.1185], ["Mo", 0.8306, 0.9908, 0.0545], ["S", 0.4962, 0.6559, 0.9915], ["S", 0.4981, 0.6577, 0.1182], ["Mo", 0.6646, 0.1578, 0.0548], ["S", 0.3315, 0.8246, 0.9904], ["S", 0.3305, 0.8238, 0.1176], ["Mo", 0.8317, 0.4913, 0.0546], ["S", 0.4987, 0.1581, 0.9911], ["S", 0.4975, 0.1569, 0.1182], ["Mo", 0.9977, 0.8244, 0.0538], ["S", 0.6652, 0.4902, 0.9914], ["S", 0.6651, 0.4912, 0.1183], ["Mo", 0.997, 0.3234, 0.0543], ["S", 0.664, 0.9917, 0.9913], ["S", 0.6639, 0.9903, 0.118], ["N", 0.7556, 0.0103, 0.4491], ["O", 0.2993, 0.0523, 0.6683], ["Ti", 0.1368, 0.0994, 0.6463], ["Al", 0.4178, 0.1347, 0.6138], ["Ti", 0.7197, 0.4211, 0.5476], ["Ti", 0.343, 0.6507, 0.3756], ["Ti", 0.8674, 0.5231, 0.6714], ["Ti", 0.7832, 0.2827, 0.3717], ["O", 0.9683, 0.7664, 0.5353], ["O", 0.071, 0.1603, 0.4186], ["O", 0.102, 0.0199, 0.5797], ["Ti", 0.5142, 0.8861, 0.615], ["Al", 0.6873, 0.2112, 0.662], ["N", 0.5994, 0.5474, 0.7898], ["Al", 0.6539, 0.6763, 0.3414], ["O", 0.3697, 0.4117, 0.2628], ["Al", 0.9963, 0.5058, 0.7844], ["O", 0.7792, 0.8475, 0.5386], ["Ti", 0.9201, 0.0284, 0.7708], ["Ti", 0.0452, 0.5141, 0.4574], ["O", 0.1655, 0.0103, 0.4605], ["N", 0.7521, 0.0596, 0.7944], ["O", 0.2779, 0.9455, 0.3717], ["O", 0.2753, 0.2769, 0.6435], ["N", 0.6644, 0.5546, 0.2909], ["Ti", 0.1777, 0.0681, 0.3844], ["N", 0.8956, 0.4859, 0.5065], ["Ti", 0.625, 0.9593, 0.735], ["O", 0.5405, 0.0771, 0.6275], ["Al", 0.8007, 0.2065, 0.5552], ["O", 0.2856, 0.574, 0.7272], ["Ti", 0.7072, 0.2374, 0.7765], ["O", 0.0492, 0.2369, 0.7407], ["N", 0.8467, 0.3965, 0.3111], ["O", 0.2604, 0.8233, 0.7614], ["Ti", 0.7931, 0.5337, 0.3294], ["O", 0.9812, 0.2596, 0.5283], ["N", 0.821, 0.5546, 0.5999], ["Ti", 0.0202, 0.6362, 0.5597], ["N", 0.706, 0.017, 0.566], ["O", 0.2007, 0.653, 0.3343], ["O", 0.1561, 0.6119, 0.8202], ["Ti", 0.0591, 0.2509, 0.3486], ["O", 0.6612, 0.2227, 0.523], ["O", 0.2631, 0.639, 0.4435], ["O", 0.9696, 0.1286, 0.6351], ["Ti", 0.4495, 0.4415, 0.6181], ["O", 0.4675, 0.7895, 0.5491], ["N", 0.0468, 0.0627, 0.8208], ["Ti", 0.1864, 0.5906, 0.6685], ["O", 0.3288, 0.1914, 0.8769], ["O", 0.7876, 0.7104, 0.8522], ["O", 0.5041, 0.4649, 0.8872], ["O", 0.2758, 0.0713, 0.7809], ["Al", 0.1853, 0.1705, 0.7625], ["N", 0.6954, 0.5485, 0.5037], ["O", 0.0745, 0.5714, 0.2198], ["O", 0.8263, 0.7956, 0.6292], ["O", 0.0664, 0.0343, 0.715], ["O", 0.8234, 0.3073, 0.6142], ["Al", 0.8015, 0.6677, 0.7822], ["Al", 0.1927, 0.0356, 0.847], ["Ti", 0.1527, 0.9397, 0.5252], ["O", 0.469, 0.8392, 0.3757], ["O", 0.5294, 0.0641, 0.7335], ["O", 0.4637, 0.1477, 0.4384], ["Ti", 0.4813, 0.3512, 0.8271], ["Al", 0.6497, 0.875, 0.5059], ["O", 0.7095, 0.8514, 0.3354], ["O", 0.0496, 0.3496, 0.2803], ["O", 0.4967, 0.8149, 0.7667], ["O", 0.4533, 0.4056, 0.455], ["Al", 0.7853, 0.6975, 0.5635], ["Al", 0.3401, 0.9977, 0.733], ["N", 0.0097, 0.6414, 0.4181], ["O", 0.3276, 0.4409, 0.5528], ["O", 0.9834, 0.6662, 0.3049], ["O", 0.348, 0.7694, 0.6475], ["O", 0.4039, 0.6029, 0.8211], ["O", 0.9551, 0.6474, 0.7916], ["O", 0.6225, 0.8096, 0.8877], ["O", 0.1314, 0.423, 0.6307], ["O", 0.7134, 0.3462, 0.7078], ["O", 0.3738, 0.2629, 0.3637], ["O", 0.0366, 0.9001, 0.3643], ["O", 0.8092, 0.6269, 0.7085], ["Ti", 0.695, 0.9786, 0.3742], ["Ti", 0.9811, 0.2858, 0.6848], ["Al", 0.4436, 0.9897, 0.4003], ["O", 0.7749, 0.6603, 0.3861], ["O", 0.0628, 0.6463, 0.635], ["O", 0.5287, 0.3211, 0.6032], ["O", 0.7892, 0.1619, 0.7024], ["Al", 0.3588, 0.4016, 0.3328], ["Ti", 0.9334, 0.1714, 0.4554], ["O", 0.5499, 0.7053, 0.4698], ["Ti", 0.043, 0.5278, 0.2899], ["Al", 0.4902, 0.0935, 0.5012], ["N", 0.6545, 0.8792, 0.6623], ["N", 0.5201, 0.5574, 0.6803], ["Ti", 0.6995, 0.7258, 0.6847], ["Al", 0.5051, 0.3111, 0.4132], ["O", 0.8626, 0.353, 0.8103], ["Ti", 0.5695, 0.6352, 0.8552], ["N", 0.7028, 0.398, 0.3993], ["Ti", 0.4282, 0.5165, 0.7524], ["O", 0.8545, 0.1426, 0.3491], ["O", 0.1309, 0.1526, 0.3225], ["Al", 0.1294, 0.7609, 0.8149], ["Ti", 0.1008, 0.7753, 0.3628], ["Al", 0.3269, 0.7539, 0.503], ["O", 0.1493, 0.5535, 0.5323], ["O", 0.4426, 0.9272, 0.4711], ["O", 0.1465, 0.8701, 0.8665], ["Ti", 0.8134, 0.9619, 0.6057], ["O", 0.199, 0.7934, 0.5295], ["O", 0.4712, 0.5852, 0.3547], ["O", 0.5832, 0.5925, 0.5775], ["O", 0.7947, 0.8276, 0.752], ["O", 0.6119, 0.1018, 0.3674], ["N", 0.3436, 0.3363, 0.7748], ["N", 0.006, 0.4724, 0.7107], ["O", 0.3585, 0.0656, 0.5485], ["O", 0.2196, 0.4225, 0.3623], ["N", 0.9497, 0.3366, 0.4203], ["Al", 0.1517, 0.4049, 0.5594], ["Ti", 0.8097, 0.5673, 0.4427], ["Al", 0.3214, 0.6895, 0.7842], ["Ti", 0.503, 0.5426, 0.5029], ["O", 0.5849, 0.2636, 0.8156], ["H", 0.3103, 0.3293, 0.242], ["H", 0.1192, 0.5338, 0.1963], ["H", 0.9685, 0.2855, 0.259], ["H", 0.5926, 0.5105, 0.2605], ["H", 0.7124, 0.0121, 0.8312], ["H", 0.7178, 0.8731, 0.8985], ["H", 0.8636, 0.7734, 0.8754], ["H", 0.3191, 0.2349, 0.9096]]}, "definitions": "The barrier for holes is the channel's valence edge less the insulator's, and that for electrons is the insulator's conduction edge less the channel's. By our own rule, the glass's valence edge passes over one filled level for every 20 anions, which in oxides usually puts it 0.2 to 0.7 eV under the highest, and with nitrogen can put it further. Its conduction edge passes over up to as many empty levels that are spread over fewer than ten atoms.", "run_times": ["r²SCAN and HSE06 on the channel in our DFT code, 2 runs (3 to 12 atoms): 8 to 30 s each on 16 vCPUs (AMD EPYC, Intel Xeon).", "melt, quench and vibrations of the glass with PET-MAD, 6 runs (113 atoms): 2,168 to 2,522 s each on 4 vCPUs (AMD EPYC).", "r²SCAN relaxation of the glass in our DFT code, 6 runs (113 atoms): 167 to 405 s each on 16 vCPUs (AMD EPYC).", "levels of the glass in our DFT code, once with HSE06 and twice with dielectric-dependent PBE0, 6 runs (113 atoms): 257 to 514 s each on 16 vCPUs (AMD EPYC).", "melt and quench of the film with PET-MAD, 16 runs (138 atoms): 1,453 to 4,272 s each on 4 vCPUs (AMD EPYC, Intel Xeon).", "relaxation of the sheet on the film with PET-MAD and D3, 16 runs (174 atoms): 277 to 660 s each on 4 vCPUs (AMD EPYC, Intel Xeon).", "r²SCAN+rVV10 relaxation of the stack in our DFT code, 16 runs (174 atoms): 69 to 223 s each on 16 vCPUs (AMD EPYC, Intel Xeon)."]}